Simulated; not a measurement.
{"formula": "ZnGa2Te4", "space_group": "I-4", "property": "point defect", "of": {"defect": "Al on Zn's site"}, "method": {"name": "HSE06 supercell at one k-point, with the atoms held where r²SCAN+rVV10 left them after a search in PBEsol, and corrected for its size", "program": "VASP 6.6.1, with our DFT code for the band gap and the permittivities, and pydefect 0.10.1 for the correction"}, "notes": ["Charges from +1 to −1 were calculated, in a supercell of 56 atoms whose images lie 11.9 Å apart. There, at one mean-value k-point, away from Γ, VASP relaxed ten defect structures with PBEsol, and then, with r²SCAN+rVV10, the best at each charge that the defect held. A relaxation stops, often at its first step in the second functional, once it is predicted to gain under 4 meV more in the first or 8 meV in the second, and that gain is counted. One that runs out of steps may have up to 50 meV left. The size correction (after Kumagai and Oba) uses a static permittivity of 11.4 to 11.9 by axis.", "Only the nearest neighbours are listed, so longer bonds may be left out.", "The remaining notes are on the crystal's structure and ground state.", "The gap in r²SCAN+rVV10 is typically 20 to 30% too narrow, by our tests.", "With spin–orbit coupling a gap in r²SCAN+rVV10 is usually too narrow, so it needn't be nearer the real one than the gap without."], "caution": "Some of these results are doubtful; see the notes after them.", "values": {"host_band_gap_eV": 1.8, "stable_charges": [1, 0], "further_charges_may_be_stable": true, "transition_levels": [{"charges": "+1/0", "above_valence_band_eV": null, "below_conduction_band_eV": null}]}, "structure": {"cell": {"a": 5.971, "c": 11.811}, "sites": [["Zn", "2a", 0, 0, 0], ["Ga", "2b", 0, 0, 0.5], ["Ga", "2c", 0, 0.5, 0.25], ["Te", "8g", 0.2327, 0.2645, 0.6335]], "relaxed_in": "r²SCAN+rVV10", "starting_structure": "a calculated one from the Materials Project"}, "ground_state": {"method": "r²SCAN+rVV10", "program": "our DFT code", "energy_above_hull_meV_per_atom": 0, "magnetic_order": "none"}, "notes_on_the_results": {"notes": ["VASP then ran HSE06 on two of the defect's structures and on the perfect cell, with the atoms held. Those are the states that were stable in r²SCAN or might become so, and the hybrid hasn't tested any other charge. The valence-band top is the perfect cell's highest level, moved by r²SCAN's step from its k-point to the true top, and the gap of 1.8 eV is HSE06's by our DFT code. These values leave out spin–orbit coupling, which narrows the ground state's gap by 0.27 eV.", "As the Fermi level rises through the gap, the defect's charge goes from +1 to 0. (+1/0) isn't settled: at a charge of 0, the search for a trapped electron found only one that has at most a quarter of its orbital on any one atom, and whose depth this method can't give. It isn't known whether the defect can turn negative.", "Counting from the valence-band top, the study from r²SCAN+rVV10's energies, in the same gap, has (+1/0) not settled.", "At a charge of +1, it has 4 Te at 2.66 Å, where Zn had 4 Te at 2.65 Å.", "In HSE06 some of the charge is in a band at a charge of 0, so that state is left out.", "At a charge of −1 the extra electrons spread widely from each of the search's usual starting structures that settled in PBEsol, whose conduction band lies too low. So four distorted starting structures were relaxed again at a k-point where that band lies 0.23 eV higher. None gave a settled structure with those electrons localised in the gap. A DX centre isn't ruled out.", "These further numbers aren't settled. A state at a charge of 0 isn't counted, since some of the charge is in a band. If it is counted, then by HSE06's own states, at +1 and 0, (+1/0) lies 0.02 eV inside the conduction band. The energy of an electron in a wide orbital depends on the cell. At its one k-point, the perfect crystal's lowest empty level lies 0.36 eV above the conduction-band bottom, and the electron gains up to 0.08 eV by exchange with itself."], "on_the_method": {"known_error": "Twenty donors' levels were 0.13 eV from measured ones on average, but the eight deeper than 0.1 eV were 0.3 off and the worst 1.2."}}, "run_times": {"this_property": ["Our DFT code, r²SCAN single point, 2 runs (7 atoms): 6 s (4×4×4 k-mesh) and 13 s (200 k-points) on 4 vCPUs.", "Our DFT code, r²SCAN single point with band energies, 2 runs (7 atoms, 4×4×4 k-mesh): 8 s (bands at 27 k-points) and 18 s (bands at 62 k-points) on 4 vCPUs.", "Our DFT code, HSE06 single point with band energies (7 atoms, 75 k-points, bands at 4 k-points): 1.8 min on 16 vCPUs (AMD EPYC).", "Our DFT code, r²SCAN single point with band energies (7 atoms, 5×5×5 k-mesh, bands at 4 k-points): 9 s on 4 vCPUs (AMD EPYC).", "Our DFT code, r²SCAN DFPT Γ-point phonons, permittivity and Born charges with their ground state (7 atoms, 75 k-points, 7×7×7 k-mesh for the density and further k-points of its own for the field's response): 65 s on 16 vCPUs (AMD EPYC).", "pydefect, finite-size charge corrections, 14 runs: 2 to 3 s each on 4 vCPUs, summing to 30 s.", "Its runs, timed or not, include those on the perfect crystal, and the semilocal search for the defect's structures."]}}